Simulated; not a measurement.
{"formula": "ZnSnSbP", "space_group": "Cc", "property": "surface energy and band edges", "of": {"face": "(0 1 0)", "termination": "SnSb, with P at 0.20 Å beneath it as cut"}, "method": {"name": "r²SCAN+rVV10 on a slab, with HSE06 for the band edges that are marked so", "program": "dft", "known_error": "In our tests on ten faces, ionisation energies were on average 0.4 eV off in HSE06 and 0.8 in r²SCAN, and up to 1.1 and 1.7 too low (MgO), and seven faces' affinities 0.3 and 0.4 eV off on average, and up to 0.9 and 1.2; the surface energy is untested."}, "notes": ["The band edges are the crystal's own, and leave out the face's states in the gap.", "The cut breaks 4.0 Sn–P (2.55 Å) and 4.0 Zn–Sb (2.64 Å) bonds per nm², for the two new faces together.", "The slab is bare and stoichiometric. A learned potential (PET-OMat) chose its cut and starting positions, from which r²SCAN+rVV10 relaxed it, with its middle held. A reconstruction may have been missed.", "The values leave out spin–orbit coupling.", "The remaining notes are on the crystal's structure and ground state.", "Without spin–orbit coupling, a narrow gap in r²SCAN+rVV10 of a compound of Sb, Te, Hg or Tl can be too wide as well as too narrow."], "values": {"surface_energy_J_per_m2": 0.75, "ionisation_energy_eV": 4.82, "electron_affinity_eV": 4.23, "ionisation_energy_hse06_eV": 4.95, "electron_affinity_hse06_eV": 4.02, "gap_at_face_eV": 0.36, "empty_surface_states_below_conduction_bottom_eV": 0.23, "tensile_surface_stress_averaged_over_directions_N_per_m": 0.6, "outer_atoms_move_out_from_slab_middle_A": {"Sn": -0.48, "Sb": 0.18}}, "structure": {"cell": {"a": 8.429, "b": 8.431, "c": 7.268, "beta": 125.34}, "sites": [["Zn", "4a", 0, 0.1494, 0], ["Sn", "4a", 0.0378, 0.3886, 0.5008], ["Sb", "4a", 0.1316, 0.1097, 0.7513], ["P", "4a", 0.1564, 0.3652, 0.2499]], "relaxed_in": "r²SCAN+rVV10", "starting_structure": "a calculated one from the Open Quantum Materials Database", "slab": {"atoms": 40, "thickness_A": 21.1, "surface_cell": {"a": 7.27, "b": 7.28, "gamma": 109.2}}}, "ground_state": {"method": "r²SCAN+rVV10", "program": "dft", "energy_above_hull_meV_per_atom": 24, "magnetic_order": "none"}, "notes_on_the_results": {"notes": ["Another cut of this face gives 0.81 J/m²."]}, "run_times": {"this_property": ["The learned potential PET-OMat, first guess at the structure, which DFT may not use (8 atoms): 9 s on 4 vCPUs (Intel Xeon).", "The learned potential PET-OMat, screening and relaxations of candidate slabs, 5 runs (at most 128 atoms): from 41 s (1 face) to 5.3 min (14 faces) on 16 vCPUs (AMD EPYC), summing to 9.4 min.", "r²SCAN+rVV10 single point, 20 runs: from 23 s (24 atoms, 12 k-points, cell with vacuum) to 5.5 min (64 atoms, 50 k-points, cell with vacuum) on 16 vCPUs, summing to 33 min.", "r²SCAN+rVV10 single point, 15 runs: from 18 s (8 atoms, 140 k-points) to 4.0 min (48 atoms, 15 k-points, cell with vacuum) on 4 vCPUs, summing to 18 min.", "r²SCAN+rVV10 single point, 5 runs (cell with vacuum): from 4 s (48 atoms, 12 k-points) to 12 s (64 atoms, 50 k-points) on one H100 GPU, summing to 33 s.", "r²SCAN+rVV10 relaxation in a fixed cell (24 atoms, 16 k-points, cell with vacuum, 6 steps): 3.1 min on 4 vCPUs (Intel Xeon 6975P-C).", "r²SCAN+rVV10 relaxation in a fixed cell, 7 runs (cell with vacuum): from 19 s (24 atoms, 16 k-points, 5 steps) to 98 s (64 atoms, 8 k-points, 6 steps) on 16 vCPUs, summing to 7.2 min.", "r²SCAN+rVV10 relaxation in a fixed cell, 3 runs (8 k-points, cell with vacuum): from 6 s (48 atoms, 6 steps) to 7 s (64 atoms, 7 steps) on one H100 GPU, summing to 20 s.", "HSE06 single point with band energies (8 atoms, 75 k-points, bands at 4 k-points): 28 s on 16 vCPUs (AMD EPYC).", "r²SCAN+rVV10 single point with band energies, 2 runs (8 atoms, bands at 1 k-point): 12 s (75 k-points) and 14 s (100 k-points) on 4 vCPUs (Intel Xeon).", "r²SCAN+rVV10 single point with band energies, 4 runs (cell with vacuum): from 76 s (40 atoms, 16 k-points, bands at 20 k-points) to 4.9 min (64 atoms, 15 k-points, bands at 22 k-points) on 16 vCPUs (Intel Xeon), summing to 11 min.", "HSE06 single point, 5 runs (cell with vacuum): from 98 s (24 atoms, 12 k-points) to 5.2 min (48 atoms, 6 k-points) on 16 vCPUs (Intel Xeon), summing to 16 min.", "Together these used 22 vCPU-hours and 52 s of an H100.", "These runs were for 8 cuts of its faces together."]}}